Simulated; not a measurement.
{"formula": "MgCdSe2", "space_group": "Pmc2_1", "property": "Seebeck coefficient against doping and temperature", "of": {"carriers": "electrons"}, "method": {"name": "Boltzmann equation at a constant relaxation time, on r²SCAN's bands with spin–orbit coupling and without rVV10", "program": "The DFT code and BoltzTraP2 26.3.1", "known_error": "In our only tests with gaps over 1 eV in r²SCAN, on three oxides and TiCoSb, whose gaps reach 2.2 eV, it fell short of all 14 measured coefficients, typically by a third."}, "notes": ["BoltzTraP2 interpolated the bands from 113 k-points that symmetry leaves distinct, and misses further points near the edges by about 1 meV.", "Each mass is that of one parabolic band with as many electrons and the same conductivity or Seebeck coefficient.", "The values without an axis are for grains of all orientations side by side.", "While one sign of carrier conducts, the coefficient depends on how the relaxation time changes with energy, and not on its length. The second set of values has scattering in proportion to the density of states, which in doped crystals missed measurements by more, nearly always falling short, and sometimes had the wrong sign.", "The highest power factor is sought among the dopings of 10¹⁷ to 10²¹ per cm³ that give the coefficient the carriers' own sign, and leave the Fermi level within 0.5 eV of the gap.", "Doping only moves the Fermi level in the static crystal's bands, which is crude at 10²¹ per cm³. Phonon drag and polarons are left out, and whether the crystal can be so doped or so heated isn't calculated.", "The remaining notes are on the crystal's structure and ground state.", "The gap in r²SCAN+rVV10 is typically 20 to 30% too narrow, by our tests."], "caution": "Some of these results are doubtful; see the notes after them.", "values": {"net_doping_per_cm3": [1e+18, 1e+19, 1e+20, 1e+21], "seebeck_coefficient_microvolt_per_K": {"300 K": [-272, -106, -28, null], "600 K": [-362, -177, -55, null], "900 K": [-418, -227, -81, null]}, "seebeck_coefficient_with_scattering_by_density_of_states_microvolt_per_K": {"300 K": [-223, -71, -11, null], "600 K": [-309, -130, -23, null], "900 K": [-361, -173, -38, null]}, "seebeck_coefficient_by_axis_microvolt_per_K": {"a": {"300 K": [-273, -106, -28, null], "600 K": [-363, -178, -55, null], "900 K": [-418, -227, -81, null]}, "b": {"300 K": [-273, -106, -28, null], "600 K": [-362, -177, -55, null], "900 K": [-418, -227, -81, null]}, "c": {"300 K": [-272, -106, -28, null], "600 K": [-362, -177, -55, null], "900 K": [-418, -227, -81, null]}}, "conductivity_over_relaxation_time_1e18_per_ohm_m_s": {"300 K": [0.15, 1.5, 12, null], "600 K": [0.14, 1.4, 11, null], "900 K": [0.14, 1.3, 11, null]}, "conductivity_over_relaxation_time_by_axis_1e18_per_ohm_m_s": {"a": {"300 K": [0.16, 1.5, 12, null], "600 K": [0.15, 1.4, 12, null], "900 K": [0.14, 1.4, 11, null]}, "b": {"300 K": [0.15, 1.4, 11, null], "600 K": [0.14, 1.3, 11, null], "900 K": [0.13, 1.3, 11, null]}, "c": {"300 K": [0.16, 1.5, 12, null], "600 K": [0.15, 1.4, 12, null], "900 K": [0.14, 1.4, 11, null]}}, "fermi_level_above_the_conduction_band_bottom_eV": {"300 K": [-0.01, 0.09, 0.38, null], "600 K": [-0.09, 0.06, 0.37, null], "900 K": [-0.18, 0.02, 0.36, null]}, "conductivity_mass_in_electron_masses": {"300 K": [0.18, 0.19, 0.24, null], "600 K": [0.19, 0.2, 0.25, null], "900 K": [0.21, 0.21, 0.25, null]}, "seebeck_mass_in_electron_masses": {"300 K": [0.18, 0.18, 0.2, null], "600 K": [0.18, 0.18, 0.2, null], "900 K": [0.18, 0.19, 0.2, null]}, "highest_power_factor_over_relaxation_time_1e10_W_per_m_K2_s": {"300 K": 1.7, "600 K": 4.6, "900 K": 8.3}, "doping_at_that_power_factor_per_cm3": {"300 K": 6e+18, "600 K": 2e+19, "900 K": 4e+19}, "seebeck_coefficient_at_that_power_factor_microvolt_per_K": {"300 K": -134, "600 K": -135, "900 K": -136}, "gap_of_these_bands_eV": 2.07}, "structure": {"cell": {"a": 4.265, "b": 7.364, "c": 6.928}, "sites": [["Mg", "2a", 0, 0.1665, 0], ["Cd", "2b", 0.5, 0.3317, 0.4983], ["Se", "2a", 0, 0.1594, 0.6297], ["Se", "2b", 0.5, 0.3269, 0.1157]], "relaxed_in": "r²SCAN+rVV10", "starting_structure": "a calculated one from the Alexandria database"}, "ground_state": {"method": "r²SCAN+rVV10", "program": "dft", "energy_above_hull_meV_per_atom": 12, "magnetic_order": "none"}, "notes_on_the_results": {"notes": ["The bands have a gap of 2.07 eV, against a gap of 2.17 eV without spin–orbit coupling.", "Within 0.3 eV of their bottom, the conduction bands have minima at Γ (one valley).", "A null Seebeck coefficient at one doping is where the Fermi level would lie over 0.5 eV beyond the gap, which wasn't calculated."]}, "run_times": {"this_property": ["r²SCAN single point, 2 runs (8 atoms): 10 s (54 k-points) and 25 s (168 k-points) on 4 vCPUs (AMD EPYC).", "r²SCAN single point with band energies, 2 runs (8 atoms, 54 k-points): 15 s (bands at 4 k-points) and 29 s (bands at 68 k-points) on 4 vCPUs (AMD EPYC).", "r²SCAN+SOC single point with band energies, 3 runs (8 atoms, 54 k-points): from 17 s (bands at 27 k-points) to 46 s (bands at 62 k-points) on 16 vCPUs (Intel Xeon), summing to 96 s.", "r²SCAN+SOC single point with band energies (8 atoms, 54 k-points, bands at 4 k-points): 69 s on 4 vCPUs (Intel Xeon).", "BoltzTraP2, band interpolation and Boltzmann transport (8 atoms, 18 bands, 113 irreducible k-points): 13 s on 4 vCPUs (AMD EPYC).", "BoltzTraP2, band interpolation and search for valleys (8 atoms, 18 bands, 113 irreducible k-points): 8 s on 4 vCPUs (AMD EPYC).", "Together these used 37 vCPU-minutes."]}}